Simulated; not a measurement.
{"formula": "Y0.7Sc1.3Si2O7", "space_group": "C2/m", "property": "random alloy", "of": {"alloy": "(Y1-xScx)2Si2O7", "x": 0.65}, "method": {"name": "r²SCAN on a special quasirandom cell of 110 atoms, at 0 K and without the entropy of mixing; the gap is HSE06's without spin–orbit coupling, self-consistent on one k-point, plus what a dense mesh adds in the end members, and with degenerate band edges averaged", "program": "The DFT code, and icet 4.0 for the arrangement"}, "notes": ["In our tests two codes' mixing energies differed by up to 1.3 meV per atom, which here would be 0.03 eV in the interaction parameter.", "The distances are means over each shared site's 6 nearest atoms in the structure that is given, and leave out any bond that the cell has formed since.", "Our list of phases has no other structure of this formula, so none was compared.", "Coordinates of k are in the reciprocal axes of the conventional cell."], "caution": "Some of these results are doubtful; see the notes after them.", "values": {"band_gap_eV": 6.41, "band_gap_with_spin_orbit_eV": 6.41, "gap_type": "indirect", "valence_top_at": "Γ", "conduction_bottom_at": "zone-boundary point k = (0, 1, 0)", "least_direct_gap_eV": 6.64, "bowing_at_this_x_eV": null, "end_members_gaps_in_this_structure_eV": {"Y2Si2O7": 6.6, "Sc2Si2O7": 6.39}, "mixing_energy_meV_per_atom": 5.5, "interaction_parameter_eV_per_shared_site": 0.133, "formation_energy_eV_per_atom": -3.458, "density_g_per_cm3": 3.64, "volume_Å3_per_atom": 11.98, "volume_above_vegards_law_percent": -0.4, "mean_lengths_of_the_given_structures_bonds_Å": {"Y–O": 2.26, "Sc–O": 2.13}}, "structure": {"cell": {"a": 6.652, "b": 8.64, "c": 4.692, "beta": 102.25}, "sites": [[{"Y": 0.35, "Sc": 0.65}, "4g", 0, 0.3075, 0], ["Si", "4i", 0.2216, 0, 0.4114], ["O", "2c", 0, 0, 0.5], ["O", "4i", 0.3872, 0, 0.7199], ["O", "8j", 0.2365, 0.1545, 0.2181]], "relaxed_in": "r²SCAN", "starting_structure": "one between the relaxed Y2Si2O7 and Sc2Si2O7, both begun in the structure of Y2Si2O7, which is a measured one from the Crystallography Open Database"}, "ground_state": {"method": "r²SCAN", "program": "dft", "energy_above_hull_meV_per_atom": 5}, "notes_on_the_results": {"notes": ["The cell didn't keep the structure that is given, since the atoms of one kind of site moved 0.12 Å together, so its values are those of a distorted form.", "The bowing has no value, since the cell left the end members' symmetry. Taken as they stand, the gaps would give 0.89 eV.", "That figure is of the gap from Γ to zone-boundary point k = (0, 1, 0), which is 7.03 eV in Y2Si2O7 and 6.39 in Sc2Si2O7.", "The structure is the supercell's average, in Y2Si2O7's symmetry, and the atoms lie up to 0.33 Å from its sites. A learned potential took the relaxation's first steps, and DFT finished it.", "The formation energy is relative to hcp Sc (ferromagnetic in r²SCAN, unlike the real metal; the moments lower it by about 40 meV per atom), hcp Y (ferromagnetic in r²SCAN, unlike the real metal; the moments lower it by about 40 meV per atom), diamond Si and O₂ molecules."], "on_the_method": {"known_error": "In our tests on 19 crystals other than halides to which it gave over 6 eV, HSE06 missed the measured gap, mostly an edge of absorption, by 0.65 eV on average, and was usually too narrow."}}, "run_times": {"this_property": ["r²SCAN single point, 6 runs (11 atoms): from 7 s (80 k-points) to 16 s (288 k-points) on 4 vCPUs (AMD EPYC), summing to 65 s.", "r²SCAN relaxation, 2 runs (11 atoms, 4 steps): 5 s (75 k-points) and 13 s (80 k-points) on 4 vCPUs (AMD EPYC).", "r²SCAN relaxation (110 atoms, 2×2×2 k-mesh, 4 steps): 56 s on 16 vCPUs (AMD EPYC).", "r²SCAN single point with band energies, 3 runs: from 4 s (11 atoms, 75 k-points, bands at 129 k-points) to 20 s (110 atoms, 1 k-point, bands at 5 k-points) on 16 vCPUs (AMD EPYC), summing to 31 s.", "r²SCAN single point with band energies, 4 runs (11 atoms): from 5 s (75 k-points, bands at 5 k-points) to 7 s (80 k-points, bands at 11 k-points) on 4 vCPUs (AMD EPYC), summing to 22 s.", "The learned potential PET-MAD, first guess at the structure, which DFT may not use (11 atoms): 12 s on 4 vCPUs (AMD EPYC).", "The learned potential PET-MAD, relaxations of the shaken end members, with the choice of their supercell (110 atoms): 77 s on 4 vCPUs (AMD EPYC).", "HSE06 single point with band energies, 4 runs (11 atoms, bands at 4 k-points): from 12 s (36 k-points) to 19 s (10 k-points) on 16 vCPUs (AMD EPYC), summing to 58 s.", "icet and the learned potential PET-MAD, search for a special quasirandom structure, and its relaxation to start DFT from (110 atoms): 99 s on 4 vCPUs (AMD EPYC).", "r²SCAN+SOC single point with band energies, 2 runs (11 atoms, 10 k-points, bands at 4 k-points): 8 s each on 4 vCPUs (AMD EPYC).", "HSE06 single point with unfolded bands (110 atoms, 1 k-point, bands at 4 k-points): 18 min on 16 vCPUs (AMD EPYC).", "Together these used 5.7 vCPU-hours.", "Its runs, timed or not, include those on its pure end members."]}}